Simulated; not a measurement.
{"material": "amorphous SiO₂/largely crystalline HfO₂ with an oxide layer of 75% U and 25% B", "family": "dipole layers between amorphous silica and largely crystalline hafnia", "design": {"dopant": "U", "codopant": "B", "share": 25}, "added_cations_1e14_per_cm2": {"B": 1.81, "U": 5.44}, "method": "Learned potentials made this structure. NEP89 quenched the two films, and PET-MAD relaxed them, and then, with every mass set to 25 u, melted the middle of the stack at 5000 K, held it at 3200 K for 4.5 ps, cooled it to 1400 K in 9 ps and then to 100 K, and relaxed it. r²SCAN at 500 eV (PAW, Γ point, dipole correction) then relaxed it for up to 12 steps, towards 0.12 eV/Å. Atoms tagged 0 stayed where the potentials put them, and those tagged 2 moved as one body. The undoped stacks' and crystalline oxides' values were calculated beforehand in the DFT code, with the same PAW files. A threshold shift is the vacuum step of a blank, which is the same stack with a layer of HfO₂, less this stack's.", "check_against_measurements": "This method missed its check: for six elements, differences between mean shifts were 0.32 V off, where 0.25 was allowed and predicting no change gives 0.44. That supports a large change's direction, and not its size. The other quantities are unchecked. No measured shift was compared for B. No measured shift was compared for U.", "limits": "There is no silicon channel, gate metal or fixed charge, and the layer was put at the interface by hand. The potentials have no explicit long-range electrostatics. PET-MAD's energies favour large dipoles more than r²SCAN's do, so it probably exaggerates differences between layers. The slab's free faces can set its gap. The melt's height is fixed by an assumed volume for each oxide, which the added thickness mostly repeats.", "note": "This is one small glass. Its step scatters from glass to glass by 0.6 to 1.2 V, depending on the layer, so only the mean of many is a prediction. A state's shares are as the DFT code divides it among the atoms, and another division would give other shares.", "zero_of_the_shifts": "The blank only adds HfO₂ to HfO₂, which should shift nothing, yet its vacuum step lies 0.26 ± 0.05 V from that of the stack with no layer, for an unknown cause. So the zero of these shifts is unsure by about that much, and those from the blank were mostly more negative than the measured ones.", "threshold_shift_of_all_cells_V": {"mean": -0.336, "standard_error": 0.064, "cells": 117, "mean_from_the_stack_with_no_layer": -0.076}, "r2SCAN": {"vacuum_step_hafnia_less_silica_eV": -1.6, "slab_gap_eV": 1.517, "highest_filled_state_shares": {"O": 0.78, "Si": 0.01, "Hf": 0.01, "U": 0.19, "B": 0.0}, "lowest_empty_state_shares": {"O": 0.1, "Si": 0.0, "Hf": 0.0, "U": 0.9, "B": 0.0}, "threshold_shift_V": 0.172, "largest_force_left_eV_per_angstrom": 0.109, "dopants": {"B": {"effective_coordination_number": 3.5, "oxygen_bond_angstrom": 1.419, "share_of_its_oxygens_on_Si": 0.14, "share_of_its_oxygens_on_Hf": 0.71}, "U": {"effective_coordination_number": 3.81, "oxygen_bond_angstrom": 1.972, "share_of_its_oxygens_on_Si": 0.33, "share_of_its_oxygens_on_Hf": 0.21}}, "Si_O_Si_bridges": 42, "oxygens_on_one_Si": 12, "O_O_bonds": 0}, "structure_from_the_learned_potentials": {"cell_angstrom": [10.5, 10.5, 30.0], "elements": "O Si Si Si O O O Si O O O Si Si O Si O Si Si Si O Si O O Si O O O Si Si O O O O O Si O O Si O O Si O O O O Si O O Si O O O O Si O Si O O O Si Si O O Si O O O O O O O O O O O O O O O Hf O O O Hf O O O Hf O O Hf O Hf O O O O Hf O O O Hf O O Hf O O Hf Hf Hf O O O Hf O Hf O O O O O Hf Hf Hf Hf O O O Hf Hf O O Hf O O O Hf Hf Hf O Hf O O O O O O O O U O O O O O B O O O U O B U O O U O O O U O U O", "tags": "00111100000110111001000110100110001110100111110011010100111110001101111012212111111212121221211121122221122121122121221212122111122212221121222111111111111111111111111111111", "positions_angstrom": [[3.377, 3.662, 5.807], [4.443, 4.417, 6.79], [6.907, 6.296, 8.988], [5.008, 0.401, 12.253], [6.905, 1.415, 19.19], [1.097, 7.929, 12.183], [4.053, 10.207, 8.255], [3.452, 9.07, 7.252], [10.32, 10.194, 5.62], [0.429, 7.787, 6.903], [9.6, 4.135, 7.118], [8.197, 4.158, 16.375], [3.374, 0.183, 9.725], [0.727, 4.237, 5.163], [3.386, 1.655, 14.257], [2.746, 1.715, 9.583], [0.893, 8.848, 10.862], [1.226, 7.245, 8.252], [0.24, 4.218, 8.237], [3.442, 3.209, 13.677], [5.361, 7.169, 6.735], [0.87, 9.965, 8.075], [9.397, 2.346, 5.129], [7.36, 7.947, 11.272], [0.396, 1.198, 10.116], [4.699, 8.564, 6.348], [6.738, 9.65, 18.095], [9.644, 3.925, 5.531], [10.428, 0.563, 8.75], [9.995, 9.656, 11.299], [8.995, 10.401, 9.08], [4.219, 6.012, 6.668], [7.773, 5.666, 7.762], [6.551, 6.678, 5.743], [1.399, 2.445, 10.236], [6.131, 2.838, 10.149], [0.328, 3.612, 9.727], [0.819, 9.331, 6.575], [4.662, 0.184, 10.688], [2.749, 7.837, 8.09], [1.814, 3.294, 6.009], [6.907, 5.869, 13.729], [6.634, 3.84, 16.504], [1.704, 2.543, 17.616], [6.002, 1.668, 12.454], [2.889, 3.907, 12.255], [6.019, 4.172, 6.398], [0.948, 5.666, 8.348], [8.652, 10.402, 10.652], [1.328, 4.029, 15.299], [9.992, 1.498, 7.497], [7.337, 9.476, 10.762], [1.41, 1.772, 5.599], [4.993, 3.972, 9.769], [2.364, 9.515, 6.124], [7.235, 5.285, 6.253], [1.356, 9.989, 17.376], [3.583, 0.755, 12.943], [0.605, 7.837, 9.628], [8.164, 4.852, 13.389], [7.04, 2.454, 11.49], [4.112, 3.984, 8.315], [5.928, 7.349, 8.263], [10.37, 1.303, 5.915], [5.919, 5.284, 9.732], [1.75, 2.879, 11.729], [1.483, 3.366, 7.607], [7.883, 6.971, 10.084], [2.226, 9.726, 10.442], [7.681, 3.75, 12.257], [3.956, 4.046, 11.029], [8.346, 4.826, 5.136], [4.913, 8.971, 20.088], [3.354, 5.261, 23.053], [10.353, 0.01, 23.05], [9.853, 1.164, 15.331], [6.853, 7.788, 22.863], [4.212, 5.428, 17.149], [8.624, 1.411, 21.135], [3.472, 7.669, 20.696], [5.129, 6.612, 21.285], [1.637, 3.724, 20.723], [6.318, 6.953, 16.331], [10.354, 3.787, 24.439], [7.302, 7.001, 19.017], [8.602, 2.493, 24.81], [1.4, 1.255, 21.15], [1.603, 1.124, 23.333], [7.003, 8.944, 15.08], [5.102, 7.746, 24.818], [3.354, 3.786, 24.436], [10.081, 9.537, 19.982], [5.105, 1.123, 23.333], [1.622, 6.492, 21.205], [1.888, 8.913, 20.449], [4.045, 3.717, 19.546], [3.352, 2.534, 22.849], [5.304, 3.993, 17.955], [5.162, 1.586, 21.154], [1.607, 4.933, 24.87], [3.353, 0.008, 23.047], [8.603, 6.379, 23.35], [1.603, 2.493, 24.803], [10.255, 4.123, 19.122], [8.417, 10.491, 19.189], [8.604, 10.19, 24.867], [10.354, 5.263, 23.057], [6.719, 7.828, 20.717], [10.352, 9.043, 24.445], [1.317, 0.048, 19.418], [3.243, 0.775, 19.435], [5.103, 2.492, 24.805], [10.346, 2.538, 22.852], [5.199, 0.207, 18.918], [5.104, 4.932, 24.868], [0.007, 7.821, 20.794], [10.344, 7.79, 22.864], [8.601, 7.747, 24.825], [10.377, 6.612, 19.246], [6.852, 2.536, 22.85], [8.64, 3.945, 20.982], [8.603, 1.126, 23.335], [8.595, 5.354, 19.393], [5.106, 6.375, 23.346], [6.855, 3.785, 24.438], [2.133, 1.095, 15.109], [7.599, 9.529, 20.66], [8.518, 5.496, 17.295], [7.01, 2.677, 20.748], [3.354, 9.041, 24.442], [6.855, 5.261, 23.055], [1.605, 10.188, 24.864], [10.291, 2.714, 20.623], [5.102, 10.188, 24.864], [1.601, 7.747, 24.817], [8.605, 4.934, 24.871], [1.435, 5.256, 19.357], [3.261, 2.398, 20.697], [6.854, 9.041, 24.444], [4.181, 6.232, 14.542], [1.604, 6.376, 23.347], [6.854, 0.008, 23.05], [3.351, 7.786, 22.861], [8.614, 6.752, 21.182], [3.594, 8.82, 14.551], [1.933, 5.554, 17.431], [4.912, 1.983, 17.612], [2.316, 5.258, 12.85], [9.102, 7.296, 15.244], [10.258, 7.563, 13.736], [8.592, 4.187, 14.795], [1.443, 6.963, 14.966], [9.147, 3.006, 17.008], [5.612, 9.633, 13.028], [4.642, 1.613, 15.288], [4.583, 1.159, 16.568], [6.768, 4.232, 19.361], [9.079, 9.032, 17.624], [10.193, 1.322, 18.983], [2.369, 9.154, 15.848], [3.111, 7.631, 17.03], [3.17, 6.309, 17.67], [6.116, 7.786, 13.824], [8.156, 8.033, 12.69], [3.225, 6.486, 19.133], [2.684, 5.275, 15.031], [4.264, 10.388, 16.985], [8.246, 1.4, 11.148], [9.478, 5.728, 12.942], [0.422, 1.992, 16.467], [0.495, 9.221, 14.567], [7.706, 7.912, 16.982], [5.898, 7.423, 11.79]]}, "structure_after_r2SCAN": {"cell_angstrom": [10.5, 10.5, 30.0], "elements": "O Si Si Si O O O Si O O O Si Si O Si O Si Si Si O Si O O Si O O O Si Si O O O O O Si O O Si O O Si O O O O Si O O Si O O O O Si O Si O O O Si Si O O Si O O O O O O O O O O O O O O O Hf O O O Hf O O O Hf O O Hf O Hf O O O O Hf O O O Hf O O Hf O O Hf Hf Hf O O O Hf O Hf O O O O O Hf Hf Hf Hf O O O Hf Hf O O Hf O O O Hf Hf Hf O Hf O O O O O O O O U O O O O O B O O O U O B U O O U O O O U O U O", "tags": "00111100000110111001000110100110001110100111110011010100111110001101111012212111111212121221211121122221122121122121221212122111122212221121222111111111111111111111111111111", "positions_angstrom": [[3.377, 3.662, 5.807], [4.443, 4.417, 6.79], [6.894, 6.281, 8.987], [4.993, 0.322, 12.244], [6.802, 1.137, 19.167], [1.082, 7.866, 12.18], [4.053, 10.207, 8.255], [3.452, 9.07, 7.252], [10.32, 10.194, 5.62], [0.429, 7.787, 6.903], [9.6, 4.135, 7.118], [8.172, 3.985, 16.331], [3.362, 0.146, 9.725], [0.727, 4.237, 5.163], [3.351, 1.465, 14.268], [2.737, 1.678, 9.578], [0.885, 8.811, 10.871], [1.226, 7.245, 8.252], [0.24, 4.218, 8.237], [3.443, 3.033, 13.7], [5.361, 7.169, 6.735], [0.87, 9.965, 8.075], [9.397, 2.346, 5.129], [7.326, 7.916, 11.302], [0.374, 1.178, 10.132], [4.699, 8.564, 6.348], [6.632, 9.372, 18.056], [9.644, 3.925, 5.531], [10.428, 0.563, 8.75], [9.981, 9.609, 11.315], [9.003, 10.371, 9.083], [4.219, 6.012, 6.668], [7.773, 5.666, 7.762], [6.551, 6.678, 5.743], [1.391, 2.411, 10.232], [6.119, 2.784, 10.11], [0.344, 3.597, 9.727], [0.819, 9.331, 6.575], [4.658, 0.098, 10.683], [2.749, 7.837, 8.09], [1.814, 3.294, 6.009], [6.847, 5.801, 13.697], [6.634, 3.544, 16.51], [1.689, 2.436, 17.637], [5.966, 1.605, 12.424], [2.919, 3.765, 12.27], [6.019, 4.172, 6.398], [0.948, 5.666, 8.348], [8.648, 10.363, 10.65], [1.254, 3.793, 15.219], [9.992, 1.498, 7.497], [7.331, 9.44, 10.784], [1.41, 1.772, 5.599], [4.992, 3.936, 9.758], [2.364, 9.515, 6.124], [7.235, 5.285, 6.253], [1.328, 9.714, 17.397], [3.553, 0.618, 12.921], [0.587, 7.825, 9.624], [8.104, 4.787, 13.354], [7.004, 2.396, 11.458], [4.112, 3.984, 8.315], [5.928, 7.349, 8.263], [10.37, 1.303, 5.915], [5.917, 5.251, 9.728], [1.755, 2.781, 11.738], [1.483, 3.366, 7.607], [7.848, 6.943, 10.114], [2.209, 9.697, 10.448], [7.617, 3.707, 12.214], [3.974, 3.96, 11.041], [8.346, 4.826, 5.136], [4.759, 8.553, 20.039], [3.232, 4.858, 23.032], [10.231, -0.393, 23.028], [9.802, 0.772, 15.561], [6.731, 7.386, 22.841], [4.106, 4.983, 17.193], [8.499, 1.073, 21.076], [3.352, 7.247, 20.684], [5.018, 6.224, 21.267], [1.678, 3.331, 20.497], [6.198, 6.719, 16.349], [10.232, 3.384, 24.417], [7.175, 6.708, 19.01], [8.48, 2.091, 24.789], [1.296, 0.897, 21.157], [1.482, 0.721, 23.311], [6.924, 8.699, 15.092], [4.981, 7.343, 24.797], [3.232, 3.383, 24.414], [9.949, 9.259, 20.108], [4.983, 0.72, 23.311], [1.483, 6.098, 21.178], [1.775, 8.506, 20.378], [4.608, 3.14, 19.891], [3.23, 2.132, 22.828], [5.304, 3.594, 17.933], [5.062, 0.941, 21.162], [1.486, 4.531, 24.848], [3.232, -0.395, 23.025], [8.482, 5.976, 23.328], [1.481, 2.09, 24.782], [10.099, 3.801, 19.182], [8.316, 10.204, 19.232], [8.482, 9.787, 24.845], [10.232, 4.86, 23.036], [6.574, 7.492, 20.715], [10.231, 8.64, 24.424], [1.214, -0.31, 19.449], [3.127, 0.447, 19.405], [4.982, 2.089, 24.783], [10.224, 2.136, 22.83], [5.125, -0.136, 19.016], [4.982, 4.53, 24.847], [-0.1, 7.479, 20.776], [10.223, 7.387, 22.842], [8.479, 7.344, 24.803], [10.265, 6.326, 19.198], [6.73, 2.134, 22.829], [8.48, 3.593, 21.015], [8.481, 0.724, 23.314], [8.488, 5.058, 19.427], [4.984, 5.972, 23.325], [6.733, 3.383, 24.416], [2.088, 0.927, 15.104], [7.346, 9.242, 20.607], [8.442, 5.322, 17.26], [6.77, 2.417, 20.698], [3.232, 8.639, 24.42], [6.734, 4.859, 23.033], [1.483, 9.786, 24.842], [10.147, 2.359, 20.633], [4.981, 9.786, 24.843], [1.479, 7.344, 24.795], [8.484, 4.532, 24.849], [1.27, 4.929, 19.262], [3.226, 2.007, 20.71], [6.732, 8.638, 24.423], [4.116, 6.002, 14.607], [1.482, 5.973, 23.325], [6.733, -0.394, 23.028], [3.23, 7.384, 22.84], [8.498, 6.41, 21.161], [3.612, 8.612, 14.554], [1.818, 5.308, 17.369], [4.815, 1.632, 17.625], [2.339, 5.11, 12.875], [9.132, 7.192, 15.244], [10.24, 7.481, 13.727], [8.484, 4.081, 14.745], [1.434, 6.836, 14.969], [9.234, 2.911, 16.891], [5.609, 9.572, 13.052], [4.597, 1.317, 15.297], [4.504, 0.822, 16.566], [6.828, 3.93, 19.22], [8.999, 8.706, 17.726], [10.132, 1.012, 18.942], [2.364, 8.845, 15.89], [3.12, 7.276, 17.06], [3.11, 5.947, 17.682], [5.947, 7.672, 13.823], [8.077, 7.961, 12.738], [3.145, 6.018, 19.147], [2.61, 5.04, 15.05], [4.161, 10.057, 16.962], [8.228, 1.359, 11.14], [9.425, 5.661, 12.926], [0.423, 1.72, 16.538], [0.558, 9.085, 14.593], [7.618, 7.631, 17.015], [5.831, 7.395, 11.78]]}, "run_times": ["melt and quench of 2 cells with the learned potential PET-MAD, 64 runs (173 atoms): 2,401 to 6,276 s each on 4 vCPUs (AMD EPYC, Intel Xeon).", "r²SCAN relaxation, 126 runs (173 atoms): 574 to 7,458 s each on 16 vCPUs (AMD EPYC, Intel Xeon).", "HSE06 single point, 4 runs (173 atoms): 693 to 2,666 s each on 16 vCPUs (AMD EPYC, Intel Xeon)."]}